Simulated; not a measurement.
{"series": "Core levels after adsorption of CO2 on hydroxylated HfO₂", "what_changes": "its form and face", "about": "These values are gathered from the members' own records, and the series may have further members that aren't given here. A pair of members is compared in the methods that have both. The methods disagree on it if two put it in opposite orders, each by more than any stated margin, and it's otherwise too close to tell if one is within that margin. Signs are counted likewise. A percentage is null where the mean size is within the margin. Agreement between methods doesn't show that they're right.", "quantities": [{"quantity": "O 1s binding energy from the clean face's vacuum level, in eV", "methods_and_checks": ["Plane-wave PAW DFT in VASP 6.6.1, as the difference of total energies with and without a core hole, corrected on a surface for the hole's periodic images. Each functional takes the same structure, which r²SCAN+rVV10 in our DFT code relaxed, mostly from a learned potential's proposal. Each element's binding energies are tied to one measured line, so the functionals' agreement on their size shows little, and it's their changes between members that test them. The runs have a frozen core, and on our test molecules r²SCAN's 2p shifts of Al, Si, P and S were on average 6 to 7% larger than all-electron PySCF's, by up to 0.6 eV, and some metals' were off by as large a share or more. A small shift whose initial- and final-state parts nearly cancel can be off by a larger one. A member with unlike atoms of an element gives the sort that its note names. Unless the quantity names an element, that atom can be of another element from one member to the next, as the one that binds comes first. Outside metals each face has its own zero, its vacuum level, so a change of binding energy between faces includes that of their potentials, and spectra wouldn't show it as it stands. Members can differ in their site and coverage, and their own records have the known errors."], "members": [{"member": "hydroxylated monoclinic HfO₂(-111), with 2.3 terminal OH and 2.3 bridging OH per nm²", "note": "1s of O in CO2, bonded to C, and to Hf of the surface; its sort is unchecked against measurements", "r²SCAN": 537.0, "HSE06": 537.0, "PBEsol": 537.0}, {"member": "hydroxylated monoclinic HfO₂(001), with 7.6 bridging OH per nm²", "note": "1s of O in CO2, bonded to C, and to 2 Hf of the surface; its sort is unchecked against measurements", "r²SCAN": 536.8, "HSE06": 536.86, "PBEsol": 536.86}], "agreement": {"margin": 0.1, "all methods": {"on_each_member's_sign": {"agree": 2, "disagree": 0}, "on_each_pair's_order": {"agree": 1, "disagree": 0}}, "HSE06 against r²SCAN": {"on_each_member's_sign": {"agree": 2, "disagree": 0}, "on_each_pair's_order": {"agree": 1, "disagree": 0}, "mean_difference": 0.03, "mean_absolute_difference_as_percent_of_the_mean_size": 0.0, "mean_absolute_difference_in_changes_between_members_as_percent_of_their_mean_size": 30.0}, "PBEsol against r²SCAN": {"on_each_member's_sign": {"agree": 2, "disagree": 0}, "on_each_pair's_order": {"agree": 1, "disagree": 0}, "mean_difference": 0.03, "mean_absolute_difference_as_percent_of_the_mean_size": 0.0, "mean_absolute_difference_in_changes_between_members_as_percent_of_their_mean_size": 30.0}}}, {"quantity": "shift from free CO2's O bonded to C, in eV", "methods_and_checks": ["Plane-wave PAW DFT in VASP 6.6.1, as the difference of total energies with and without a core hole, corrected on a surface for the hole's periodic images. Each functional takes the same structure, which r²SCAN+rVV10 in our DFT code relaxed, mostly from a learned potential's proposal. Each element's binding energies are tied to one measured line, so the functionals' agreement on their size shows little, and it's their changes between members that test them. The runs have a frozen core, and on our test molecules r²SCAN's 2p shifts of Al, Si, P and S were on average 6 to 7% larger than all-electron PySCF's, by up to 0.6 eV, and some metals' were off by as large a share or more. A small shift whose initial- and final-state parts nearly cancel can be off by a larger one. A member with unlike atoms of an element gives the sort that its note names. Unless the quantity names an element, that atom can be of another element from one member to the next, as the one that binds comes first. Outside metals each face has its own zero, its vacuum level, so a change of binding energy between faces includes that of their potentials, and spectra wouldn't show it as it stands. Members can differ in their site and coverage, and their own records have the known errors."], "members": [{"member": "hydroxylated monoclinic HfO₂(-111), with 2.3 terminal OH and 2.3 bridging OH per nm²", "note": "1s of O in CO2, bonded to C, and to Hf of the surface; counted from free CO2's O bonded to C; its sort is unchecked against measurements", "r²SCAN": -4.44, "HSE06": -4.42, "PBEsol": -4.42}, {"member": "hydroxylated monoclinic HfO₂(001), with 7.6 bridging OH per nm²", "note": "1s of O in CO2, bonded to C, and to 2 Hf of the surface; counted from free CO2's O bonded to C; its sort is unchecked against measurements", "r²SCAN": -4.64, "HSE06": -4.56, "PBEsol": -4.56}], "agreement": {"margin": 0.1, "all methods": {"on_each_member's_sign": {"agree": 2, "disagree": 0}, "on_each_pair's_order": {"agree": 1, "disagree": 0}}, "HSE06 against r²SCAN": {"on_each_member's_sign": {"agree": 2, "disagree": 0}, "on_each_pair's_order": {"agree": 1, "disagree": 0}, "mean_difference": 0.05, "mean_absolute_difference_as_percent_of_the_mean_size": 1.1, "mean_absolute_difference_in_changes_between_members_as_percent_of_their_mean_size": 30.0}, "PBEsol against r²SCAN": {"on_each_member's_sign": {"agree": 2, "disagree": 0}, "on_each_pair's_order": {"agree": 1, "disagree": 0}, "mean_difference": 0.05, "mean_absolute_difference_as_percent_of_the_mean_size": 1.1, "mean_absolute_difference_in_changes_between_members_as_percent_of_their_mean_size": 30.0}}}, {"quantity": "C 1s binding energy from the clean face's vacuum level, in eV", "methods_and_checks": ["Plane-wave PAW DFT in VASP 6.6.1, as the difference of total energies with and without a core hole, corrected on a surface for the hole's periodic images. Each functional takes the same structure, which r²SCAN+rVV10 in our DFT code relaxed, mostly from a learned potential's proposal. Each element's binding energies are tied to one measured line, so the functionals' agreement on their size shows little, and it's their changes between members that test them. The runs have a frozen core, and on our test molecules r²SCAN's 2p shifts of Al, Si, P and S were on average 6 to 7% larger than all-electron PySCF's, by up to 0.6 eV, and some metals' were off by as large a share or more. A small shift whose initial- and final-state parts nearly cancel can be off by a larger one. A member with unlike atoms of an element gives the sort that its note names. Unless the quantity names an element, that atom can be of another element from one member to the next, as the one that binds comes first. Outside metals each face has its own zero, its vacuum level, so a change of binding energy between faces includes that of their potentials, and spectra wouldn't show it as it stands. Members can differ in their site and coverage, and their own records have the known errors."], "members": [{"member": "hydroxylated monoclinic HfO₂(-111), with 2.3 terminal OH and 2.3 bridging OH per nm²", "note": "1s of C in CO2, bonded to 2 O, and to O and Hf of the surface; its own record has a doubt; its sort is unchecked against measurements. Its energy was slow to settle, probably as electrons drifted into a level that the hole pulls down, so every functional's value may include some or all of that transfer.", "r²SCAN": 294.8, "HSE06": 295.11, "PBEsol": 294.56}, {"member": "hydroxylated monoclinic HfO₂(001), with 7.6 bridging OH per nm²", "note": "1s of C in CO2, bonded to 2 O, and to O of the surface; its sort is unchecked against measurements", "r²SCAN": 294.25, "HSE06": 294.54, "PBEsol": 294.05}], "agreement": {"margin": 0.1, "all methods": {"on_each_member's_sign": {"agree": 2, "disagree": 0}, "on_each_pair's_order": {"agree": 1, "disagree": 0}}, "HSE06 against r²SCAN": {"on_each_member's_sign": {"agree": 2, "disagree": 0}, "on_each_pair's_order": {"agree": 1, "disagree": 0}, "mean_difference": 0.3, "mean_absolute_difference_as_percent_of_the_mean_size": 0.1, "mean_absolute_difference_in_changes_between_members_as_percent_of_their_mean_size": 3.6}, "PBEsol against r²SCAN": {"on_each_member's_sign": {"agree": 2, "disagree": 0}, "on_each_pair's_order": {"agree": 1, "disagree": 0}, "mean_difference": -0.22, "mean_absolute_difference_as_percent_of_the_mean_size": 0.1, "mean_absolute_difference_in_changes_between_members_as_percent_of_their_mean_size": 7.3}}}, {"quantity": "shift from free CO2's C bonded to 2 O, in eV", "methods_and_checks": ["Plane-wave PAW DFT in VASP 6.6.1, as the difference of total energies with and without a core hole, corrected on a surface for the hole's periodic images. Each functional takes the same structure, which r²SCAN+rVV10 in our DFT code relaxed, mostly from a learned potential's proposal. Each element's binding energies are tied to one measured line, so the functionals' agreement on their size shows little, and it's their changes between members that test them. The runs have a frozen core, and on our test molecules r²SCAN's 2p shifts of Al, Si, P and S were on average 6 to 7% larger than all-electron PySCF's, by up to 0.6 eV, and some metals' were off by as large a share or more. A small shift whose initial- and final-state parts nearly cancel can be off by a larger one. A member with unlike atoms of an element gives the sort that its note names. Unless the quantity names an element, that atom can be of another element from one member to the next, as the one that binds comes first. Outside metals each face has its own zero, its vacuum level, so a change of binding energy between faces includes that of their potentials, and spectra wouldn't show it as it stands. Members can differ in their site and coverage, and their own records have the known errors."], "members": [{"member": "hydroxylated monoclinic HfO₂(-111), with 2.3 terminal OH and 2.3 bridging OH per nm²", "note": "1s of C in CO2, bonded to 2 O, and to O and Hf of the surface; counted from free CO2's C bonded to 2 O; its own record has a doubt; its sort is unchecked against measurements. Its energy was slow to settle, probably as electrons drifted into a level that the hole pulls down, so every functional's value may include some or all of that transfer.", "r²SCAN": -2.83, "HSE06": -2.8, "PBEsol": -2.81}, {"member": "hydroxylated monoclinic HfO₂(001), with 7.6 bridging OH per nm²", "note": "1s of C in CO2, bonded to 2 O, and to O of the surface; counted from free CO2's C bonded to 2 O; its sort is unchecked against measurements", "r²SCAN": -3.37, "HSE06": -3.37, "PBEsol": -3.33}], "agreement": {"margin": 0.1, "all methods": {"on_each_member's_sign": {"agree": 2, "disagree": 0}, "on_each_pair's_order": {"agree": 1, "disagree": 0}}, "HSE06 against r²SCAN": {"on_each_member's_sign": {"agree": 2, "disagree": 0}, "on_each_pair's_order": {"agree": 1, "disagree": 0}, "mean_difference": 0.015, "mean_absolute_difference_as_percent_of_the_mean_size": 0.5, "mean_absolute_difference_in_changes_between_members_as_percent_of_their_mean_size": 5.6}, "PBEsol against r²SCAN": {"on_each_member's_sign": {"agree": 2, "disagree": 0}, "on_each_pair's_order": {"agree": 1, "disagree": 0}, "mean_difference": 0.03, "mean_absolute_difference_as_percent_of_the_mean_size": 1.0, "mean_absolute_difference_in_changes_between_members_as_percent_of_their_mean_size": 3.7}}}, {"quantity": "shift from the substrate's own line, of a surface atom that the species has changed, in eV", "methods_and_checks": ["Plane-wave PAW DFT in VASP 6.6.1, as the difference of total energies with and without a core hole, corrected on a surface for the hole's periodic images. Each functional takes the same structure, which r²SCAN+rVV10 in our DFT code relaxed, mostly from a learned potential's proposal. Each element's binding energies are tied to one measured line, so the functionals' agreement on their size shows little, and it's their changes between members that test them. The runs have a frozen core, and on our test molecules r²SCAN's 2p shifts of Al, Si, P and S were on average 6 to 7% larger than all-electron PySCF's, by up to 0.6 eV, and some metals' were off by as large a share or more. A small shift whose initial- and final-state parts nearly cancel can be off by a larger one. A member with unlike atoms of an element gives the sort that its note names. Unless the quantity names an element, that atom can be of another element from one member to the next, as the one that binds comes first. Outside metals each face has its own zero, its vacuum level, so a change of binding energy between faces includes that of their potentials, and spectra wouldn't show it as it stands. Members can differ in their site and coverage, and their own records have the known errors."], "members": [{"member": "hydroxylated monoclinic HfO₂(-111), with 2.3 terminal OH and 2.3 bridging OH per nm²", "note": "4f7/2 of surface Hf bonded to 6 O, and to O and C of the species; its sort is unchecked against measurements", "r²SCAN": 0.34, "HSE06": 0.37, "PBEsol": 0.32}, {"member": "hydroxylated monoclinic HfO₂(001), with 7.6 bridging OH per nm²", "note": "4f7/2 of surface Hf bonded to 6 O, and to O of the species; its sort is unchecked against measurements", "r²SCAN": 0.21, "HSE06": 0.24, "PBEsol": 0.2}], "agreement": {"margin": 0.1, "all methods": {"on_each_member's_sign": {"agree": 2, "disagree": 0}, "on_each_pair's_order": {"agree": 1, "disagree": 0}}, "HSE06 against r²SCAN": {"on_each_member's_sign": {"agree": 2, "disagree": 0}, "on_each_pair's_order": {"agree": 1, "disagree": 0}, "mean_difference": 0.03, "mean_absolute_difference_as_percent_of_the_mean_size": 10.9, "mean_absolute_difference_in_changes_between_members_as_percent_of_their_mean_size": 0.0}, "PBEsol against r²SCAN": {"on_each_member's_sign": {"agree": 2, "disagree": 0}, "on_each_pair's_order": {"agree": 1, "disagree": 0}, "mean_difference": -0.015, "mean_absolute_difference_as_percent_of_the_mean_size": 5.5, "mean_absolute_difference_in_changes_between_members_as_percent_of_their_mean_size": 7.7}}}]}